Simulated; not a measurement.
{"formula": "WRu4Ga3", "space_group": "R-3m", "property": "Mössbauer parameters", "of": {"nucleus": "99Ru"}, "method": {"name": "r²SCAN", "program": "dft", "known_error": "In our tests its isomer shifts missed 11 measured ones by 0.06 mm/s on average, of a range of 1.9."}, "notes": ["The parameters are for atoms at rest. Velocities are for the γ ray of 89.4 keV. The coupling is eQVzz, for the excited level's tabulated quadrupole moment Q of +231 mb (Stone, IAEA, INDC(NDS)-0833, 2021). A site's number counts its element's sites in the structure's order.", "The isomer shift is against Ru metal, from the density at the nucleus by a straight line that is fitted to the measured shifts of 11 sites. Four of those are complex ions, which we calculated in salts of our own choice. We haven't compared this nucleus's calculated couplings with measured ones.", "Spin–orbit coupling is left out, which can move the gradients at and beside W. In our tests it moved some heavy elements' by next to nothing, and Bi's in Bi₂Se₃ by over half."], "structure": {"cell": {"a": 4.295, "c": 20.813}, "sites": [["W", "3a", 0, 0, 0], ["Ru", "6c", 0, 0, 0.1241], ["Ru", "6c", 0, 0, 0.3745], ["Ga", "3b", 0, 0, 0.5], ["Ga", "6c", 0, 0, 0.2496]], "relaxed_in": "r²SCAN", "starting_structure": "a calculated one from the Alexandria database"}, "values": {"sites": {"Ru1": {"isomer_shift_mm_per_s": -0.55, "quadrupole_coupling_mm_per_s": 0.22, "Vzz_1e21_V_per_m2": 2.83, "asymmetry": 0, "Vzz_axis": "along c (along its bonds to Ga and W)"}, "Ru2": {"isomer_shift_mm_per_s": -0.38, "quadrupole_coupling_mm_per_s": -0.11, "Vzz_1e21_V_per_m2": -1.45, "asymmetry": 0, "Vzz_axis": "along c (towards a neighbouring Ga)"}}, "mean_isomer_shift_mm_per_s": -0.47}, "ground_state": {"method": "r²SCAN", "program": "dft", "energy_above_hull_meV_per_atom": 0, "magnetic_order": "none"}, "notes_on_the_results": {"notes": ["By Löwdin's projections, Ru1's d orbitals hold 7.51 electrons, and dxy + dx²−y² − (dxz + dyz)/2 − dz² is +0.12, with z along the axis of Vzz; Ru2's d orbitals hold 7.44 electrons, and dxy + dx²−y² − (dxz + dyz)/2 − dz² is −0.10, with z along the axis of Vzz. These counts move charge from anions to cations, so they compare only between sites with like neighbours, and to about 0.03 electron. A positive imbalance makes Vzz more positive, but uneven p orbitals, which aren't counted, often outweigh it."]}, "run_times": {"this_property": ["r²SCAN single point with electric field gradients (8 atoms, 4,000 k-points): 18 s on 16 vCPUs (AMD EPYC).", "r²SCAN single point with electric field gradients (8 atoms, 1,728 k-points): 25 s on 4 vCPUs (AMD EPYC).", "r²SCAN single point (8 atoms, 864 k-points): 28 s on 4 vCPUs (AMD EPYC).", "Together these used 8.3 vCPU-minutes."]}}